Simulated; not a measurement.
{"formula": "LiCoPO4", "space_group": "C2/c", "property": "altermagnetism and spin splitting", "method": {"name": "r²SCAN+U (U = 2.3 eV on Co)", "program": "dft", "known_error": "Its classing of a given order agreed with a second analysis for all 137 antiferromagnets in our tests, so it is as sure as the calculated order and structure."}, "notes": ["These values belong to the calculated collinear order, which may well not be the real one, and another order would have others.", "The remaining notes are on the crystal's structure and ground state.", "In our tests on oxides, the gap in r²SCAN with a U missed measured ones by 0.5 eV on average, and was about as often too wide as too narrow.", "r²SCAN+U can choose the wrong magnetic order, or give one to a crystal that really has none.", "With a U, an order of the d orbitals can distort a crystal far more than it really does."], "structure": {"cell": {"a": 5.447, "b": 8.168, "c": 6.18, "beta": 90.32}, "sites": [["Li", "4e", 0, 0.3293, 0.25], ["Co", "4a", 0, 0, 0], ["P", "4e", 0, 0.6483, 0.25], ["O", "8f", 0, 0.2469, 0.5459], ["O", "8f", 0.228, 0.4681, 0.7507]], "relaxed_in": "r²SCAN+U (U = 2.3 eV on Co)", "starting_structure": "a calculated one from the Materials Cloud three-dimensional crystals database, as copied in the data set Massive Atomic Diversity"}, "values": {"is_altermagnet": false, "largest_spin_moment_within_a_sphere_μB": 2.62, "best_other_order_less_best_altermagnet_meV_per_magnetic_atom": -1.8}, "measured": ["Measured on LiCoPO4 (olivine, Pnma): ordered moment 3.35 μB (for Co).", "Measured on LiCoPO4 (olivine, orthorhombic, Pnma): ordered moment 3.54 μB (single crystal, for Co, 2 K, single-crystal neutron diffraction)."], "ground_state": {"method": "r²SCAN+U", "program": "dft", "energy_above_hull_meV_per_atom": 0, "magnetic_order": "antiferromagnetic"}, "notes_on_the_results": {"notes": ["In the calculated order, spins are parallel out to 3.09 Å, and opposed in all of the Co–Co pairs at 4.91 Å and in none at 5.45 Å. The real crystal's pattern can be another.", "It isn't an altermagnet, since a translation takes one spin's atoms to the other's, which makes the two spins' bands the same at every k-point. Of the orders that were searched, the best altermagnet lies 1.8 meV per Co higher. That compares the best order of each sort on the structure and k-points of the search's rougher runs, and so leaves out what each gains by relaxing.", "The remaining notes are on the crystal's structure and ground state.", "The crystal's structure is within 0.1 Å of space group Cmcm.", "The crystal's relaxation began in space group Cmcm with 14 atoms in the primitive cell, and didn't keep that symmetry."]}}